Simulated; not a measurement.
{"formula": "Au6ZnGa", "space_group": "P-1", "property": "electric field gradients and quadrupole couplings", "method": {"name": "r²SCAN", "program": "dft", "known_error": "These runs use's own PAW data, which differ from the ground state's."}, "notes": ["The gradients are for atoms at rest. Vzz is the tensor's principal value of largest size. A coupling is the size of eQVzz/h, for the isotope's tabulated quadrupole moment Q (Stone, IAEA, INDC(NDS)-0833, 2021). A site's number counts its element's sites in the structure's order.", "Spin–orbit coupling is left out, which can move the gradients at and beside Au. In our tests it moved some heavy elements' by next to nothing, and Bi's in Bi₂Se₃ by over half."], "caution": "Some of these results are doubtful; see the notes after them.", "values": {"sites": {"Au1": {"Vzz_1e21_V_per_m2": -14.7, "asymmetry": 0.5, "Vzz_axis": "towards a neighbouring Au", "isotope": "197Au", "quadrupole_coupling_size_MHz": 194, "highest_NQR_line_MHz": 101}, "Au2": {"Vzz_1e21_V_per_m2": -12.4, "asymmetry": 0.37, "Vzz_axis": "towards a neighbouring Au", "isotope": "197Au", "quadrupole_coupling_size_MHz": 164, "highest_NQR_line_MHz": 84.0}, "Au3": {"Vzz_1e21_V_per_m2": -10.5, "asymmetry": 0.4, "Vzz_axis": "at 69° to its shortest bond (to Ga)", "isotope": "197Au", "quadrupole_coupling_size_MHz": 139, "highest_NQR_line_MHz": 71.6}, "Zn": {"Vzz_1e21_V_per_m2": 5.49, "asymmetry": 0.27, "isotope": "67Zn", "quadrupole_coupling_size_MHz": 16.2, "highest_NQR_line_MHz": 4.79}, "Ga": {"Vzz_1e21_V_per_m2": 9.22, "asymmetry": 0.11, "isotope": "69Ga", "quadrupole_coupling_size_MHz": 38.1, "highest_NQR_line_MHz": 19.1}}}, "structure": {"cell": {"a": 5.452, "b": 5.407, "c": 5.409, "alpha": 72.94, "beta": 71.85, "gamma": 75.77}, "sites": [["Au", "2i", 0.026, 0.748, 0.4844], ["Au", "2i", 0.2487, 0.5218, 0.9854], ["Au", "2i", 0.4979, 0.0038, 0.7498], ["Zn", "1a", 0, 0, 0], ["Ga", "1h", 0.5, 0.5, 0.5]], "relaxed_in": "r²SCAN", "starting_structure": "a calculated one from the Alexandria database"}, "ground_state": {"method": "r²SCAN", "program": "dft", "energy_above_hull_meV_per_atom": 72, "magnetic_order": "none"}, "notes_on_the_results": {"notes": ["By Löwdin's projections in the DFT code, Au1's d orbitals hold 9.73 electrons, and dxy + dx²−y² − (dxz + dyz)/2 − dz² is +0.02, with z along the axis of Vzz; Au2's d orbitals hold 9.72 electrons, and dxy + dx²−y² − (dxz + dyz)/2 − dz² is +0.01, with z along the axis of Vzz; Au3's d orbitals hold 9.72 electrons, and dxy + dx²−y² − (dxz + dyz)/2 − dz² is +0.02, with z along the axis of Vzz. These counts move charge from anions to cations, so they compare only between sites with like neighbours, and to about 0.03 electron. A positive imbalance makes Vzz more positive, but uneven p orbitals, which aren't counted, often outweigh it.", "The gradient at Au1, Au2 and Au3 is less sure than the known error says. Those of linear gold(I) were 11 to 38% too small, and those of square-planar gold(III) up to 1.9 mm/s off, most of all where the measured one is near zero.", "At Zn and Ga, a coarser mesh of k-points may change the gradient by up to a quarter, or by 0.04 × 10²¹ V/m² where it is small."]}, "run_times": {"this_property": ["r²SCAN single point with electric field gradients (8 atoms, 2,912 k-points): 60 s on 16 vCPUs (Intel Xeon).", "r²SCAN single point with electric field gradients on a coarser k-mesh as a check (8 atoms, 1,400 k-points): 1.9 min on 16 vCPUs (Intel Xeon).", "r²SCAN single point (8 atoms, 704 k-points): 46 s on 16 vCPUs (Intel Xeon).", "Together these used 58 vCPU-minutes."]}}